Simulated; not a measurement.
{"material": "amorphous SiO₂/largely crystalline HfO₂ with an oxide layer of 75% Al and 25% Ti", "family": "dipole layers between amorphous silica and largely crystalline hafnia", "design": {"dopant": "Al", "codopant": "Ti", "share": 25}, "added_cations_1e14_per_cm2": {"Al": 5.44, "Ti": 1.81}, "method": "Learned potentials made this structure. NEP89 quenched the two films, and PET-MAD relaxed them, and then, with every mass set to 25 u, melted the middle of the stack at 5000 K, held it at 3200 K for 4.5 ps, cooled it to 1400 K in 9 ps and then to 100 K, and relaxed it. r²SCAN at 500 eV (PAW, Γ point, dipole correction) then relaxed it for up to 12 steps, towards 0.12 eV/Å. Atoms tagged 0 stayed where the potentials put them, and those tagged 2 moved as one body. The undoped stacks' and crystalline oxides' values were calculated beforehand in the DFT code, with the same PAW files. A threshold shift is the vacuum step of a blank, which is the same stack with a layer of HfO₂, less this stack's.", "check_against_measurements": "This method missed its check: for six elements, differences between mean shifts were 0.32 V off, where 0.25 was allowed and predicting no change gives 0.44. That supports a large change's direction, and not its size. The other quantities are unchecked. Measured with Al alone, in other stacks: +40 mV for each 10¹⁴/cm² (Suarez-Segovia et al., IEEE Electron Device Letters), and +0.12 V for 0.56 nm of its oxide (Zheng et al., IEEE Transactions on Electron Devices, 2022). Measured with Ti alone, in other stacks: about +0.25 V for 1 nm of its oxide (Maeng et al., Applied Physics Letters 96, 082905, 2010).", "limits": "There is no silicon channel, gate metal or fixed charge, and the layer was put at the interface by hand. The potentials have no explicit long-range electrostatics. PET-MAD's energies favour large dipoles more than r²SCAN's do, so it probably exaggerates differences between layers. The slab's free faces can set its gap. The melt's height is fixed by an assumed volume for each oxide, which the added thickness mostly repeats.", "note": "This is one small glass. Its step scatters from glass to glass by 0.6 to 1.2 V, depending on the layer, so only the mean of many is a prediction. A state's shares are as the DFT code divides it among the atoms, and another division would give other shares.", "zero_of_the_shifts": "The blank only adds HfO₂ to HfO₂, which should shift nothing, yet its vacuum step lies 0.26 ± 0.05 V from that of the stack with no layer, for an unknown cause. So the zero of these shifts is unsure by about that much, and those from the blank were mostly more negative than the measured ones.", "threshold_shift_of_all_cells_V": {"mean": 0.167, "standard_error": 0.069, "cells": 128, "mean_from_the_stack_with_no_layer": 0.431}, "r2SCAN": {"vacuum_step_hafnia_less_silica_eV": -2.039, "slab_gap_eV": 3.282, "highest_filled_state_shares": {"Si": 0.02, "O": 0.95, "Hf": 0.02, "Al": 0.01, "Ti": 0.0}, "lowest_empty_state_shares": {"Si": 0.0, "O": 0.2, "Hf": 0.03, "Al": 0.01, "Ti": 0.76}, "threshold_shift_V": 0.512, "largest_force_left_eV_per_angstrom": 0.116, "dopants": {"Al": {"effective_coordination_number": 3.89, "oxygen_bond_angstrom": 1.761, "share_of_its_oxygens_on_Si": 0.58, "share_of_its_oxygens_on_Hf": 0.37}, "Ti": {"effective_coordination_number": 3.8, "oxygen_bond_angstrom": 1.82, "share_of_its_oxygens_on_Si": 0.14, "share_of_its_oxygens_on_Hf": 0.57}}, "Si_O_Si_bridges": 41, "oxygens_on_one_Si": 14, "O_O_bonds": 0}, "structure_from_the_learned_potentials": {"cell_angstrom": [10.5, 10.5, 29.0], "elements": "Si Si O O Si O Si O Si Si O O O O O O Si O O Si O O Si O O O O O Si O O O O Si O O Si Si O O Si O Si Si O O Si Si O O O O O O Si O O O O O O O Si O O Si O Si Si O O Si O O O Hf Hf O Hf Hf O Hf Hf O O O O O O Hf O O O O O O O O O Hf Hf O O O Hf Hf O O O Hf O O O O Hf O Hf O O Hf Hf O Hf Hf Hf Hf O O O O O Hf O Hf O O O O O Hf O O O Hf O Al Al O O O O Al Al O O O Al O O Ti Al Ti O O O", "tags": "101011110001111000100001101100000001100111100011101010011100011000010001112212221112122122111221222121121112122221211122121121211122221121211122111111111111111111111", "positions_angstrom": [[10.105, 3.781, 12.031], [3.743, 7.962, 6.407], [10.097, 7.59, 13.926], [6.683, 7.696, 8.302], [0.131, 6.788, 12.527], [1.342, 7.959, 9.653], [6.759, 9.983, 12.208], [2.714, 5.625, 9.462], [7.82, 4.75, 7.46], [2.595, 2.684, 7.737], [5.491, 1.182, 6.574], [0.792, 9.035, 15.654], [4.469, 6.903, 12.426], [6.121, 0.414, 13.351], [5.978, 9.996, 10.764], [7.615, 5.301, 8.979], [2.109, 6.927, 8.717], [10.08, 1.79, 8.573], [6.306, 6.821, 10.682], [6.416, 6.373, 9.187], [4.412, 10.348, 8.536], [3.906, 3.559, 8.056], [4.159, 0.345, 6.999], [8.256, 0.112, 11.973], [6.733, 8.417, 12.691], [9.396, 4.462, 7.297], [5.69, 3.003, 12.55], [4.326, 1.452, 10.767], [6.806, 7.455, 6.69], [1.114, 6.364, 7.585], [6.284, 1.548, 9.07], [2.072, 2.208, 9.173], [2.573, 7.153, 5.555], [4.028, 4.717, 9.177], [5.128, 5.672, 8.524], [0.332, 3.724, 10.536], [10.257, 8.245, 9.809], [6.64, 1.864, 7.505], [7.368, 5.939, 6.435], [1.754, 6.772, 12.551], [9.843, 0.09, 11.628], [10.119, 5.283, 12.694], [8.544, 9.948, 17.043], [9.496, 8.738, 6.762], [3.752, 9.564, 6.107], [1.523, 3.654, 7.063], [4.317, 2.835, 11.601], [0.546, 2.275, 9.803], [4.484, 4.092, 10.59], [0.493, 5.216, 5.367], [6.816, 5.72, 12.955], [6.892, 3.44, 7.227], [0.325, 2.934, 13.227], [9.544, 8.254, 8.324], [1.056, 6.641, 5.993], [9.92, 7.334, 11.146], [9.96, 9.721, 10.282], [0.193, 1.361, 11.097], [3.296, 7.754, 7.972], [2.926, 1.389, 6.846], [8.011, 1.134, 7.107], [8.752, 9.996, 15.442], [3.176, 6.905, 13.403], [10.473, 7.84, 5.81], [5.292, 7.533, 6.075], [9.605, 1.288, 7.079], [10.063, 10.273, 6.697], [5.233, 0.541, 9.784], [0.107, 3.94, 6.359], [7.954, 8.522, 6.22], [10.096, 2.412, 5.971], [6.076, 6.974, 12.266], [2.975, 5.94, 19.85], [3.103, 9.666, 19.307], [1.775, 4.082, 21.816], [8.494, 0.581, 23.198], [6.484, 2.323, 17.544], [4.493, 7.587, 21.622], [3.248, 0.584, 23.207], [5.908, 2.333, 22.097], [9.155, 5.765, 15.739], [1.641, 9.368, 17.982], [3.395, 1.427, 16.204], [9.745, 4.086, 21.611], [3.398, 2.375, 19.886], [9.744, 0.584, 21.615], [4.544, 2.337, 23.574], [5.499, 9.326, 20.006], [4.493, 0.587, 21.619], [0.661, 5.834, 22.097], [7.386, 0.456, 17.626], [0.555, 9.065, 19.772], [0.375, 4.178, 18.133], [9.742, 7.585, 21.612], [1.774, 7.586, 21.817], [6.37, 1.688, 19.785], [9.792, 2.336, 23.572], [7.352, 9.334, 23.621], [7.351, 5.829, 23.626], [8.357, 0.848, 19.791], [5.908, 9.334, 22.099], [5.39, 2.081, 15.58], [7.23, 4.192, 16.705], [2.101, 2.334, 23.633], [9.42, 7.892, 19.413], [0.104, 2.147, 17.8], [5.568, 3.918, 18.424], [2.102, 9.334, 23.632], [1.8, 1.208, 17.546], [3.246, 7.584, 23.209], [7.023, 0.583, 21.806], [4.494, 4.091, 21.622], [1.773, 0.584, 21.819], [3.169, 9.926, 16.453], [0.661, 2.333, 22.101], [9.628, 2.72, 16.121], [6.568, 5.695, 18.197], [5.577, 5.87, 19.988], [9.793, 9.33, 23.572], [8.497, 7.58, 23.198], [9.513, 4.281, 19.579], [7.35, 2.331, 23.62], [4.424, 0.625, 19.582], [4.314, 7.728, 19.403], [0.66, 9.333, 22.1], [1.624, 5.961, 18.334], [7.024, 4.084, 21.807], [5.49, 7.245, 17.85], [7.53, 3.202, 14.194], [3.093, 4.667, 17.553], [7.02, 7.582, 21.814], [3.246, 4.083, 23.208], [9.792, 5.831, 23.569], [8.496, 4.081, 23.196], [0.282, 5.933, 19.974], [9.786, 0.223, 17.924], [4.543, 5.834, 23.583], [10.38, 2.257, 19.892], [2.1, 5.834, 23.628], [3.965, 4.204, 19.551], [1.315, 5.884, 16.07], [8.323, 5.928, 19.134], [4.545, 9.336, 23.578], [5.906, 5.831, 22.105], [3.058, 2.868, 12.545], [1.899, 2.399, 13.734], [2.736, 4.806, 15.777], [3.396, 5.708, 14.472], [3.116, 8.368, 14.036], [4.688, 1.374, 17.768], [8.492, 8.424, 17.555], [2.378, 9.573, 14.924], [7.176, 4.072, 12.629], [2.728, 7.651, 17.988], [2.451, 3.129, 15.33], [2.38, 0.789, 14.426], [9.998, 9.358, 14.411], [8.37, 2.782, 18.62], [0.24, 7.46, 17.742], [10.446, 6.981, 15.893], [6.164, 1.991, 14.017], [8.58, 4.011, 15.514], [0.064, 10.104, 12.983], [8.309, 9.436, 19.979], [8.537, 3.502, 11.759]]}, "structure_after_r2SCAN": {"cell_angstrom": [10.5, 10.5, 29.0], "elements": "Si Si O O Si O Si O Si Si O O O O O O Si O O Si O O Si O O O O O Si O O O O Si O O Si Si O O Si O Si Si O O Si Si O O O O O O Si O O O O O O O Si O O Si O Si Si O O Si O O O Hf Hf O Hf Hf O Hf Hf O O O O O O Hf O O O O O O O O O Hf Hf O O O Hf Hf O O O Hf O O O O Hf O Hf O O Hf Hf O Hf Hf Hf Hf O O O O O Hf O Hf O O O O O Hf O O O Hf O Al Al O O O O Al Al O O O Al O O Ti Al Ti O O O", "tags": "101011110001111000100001101100000001100111100011101010011100011000010001112212221112122122111221222121121112122221211122121121211122221121211122111111111111111111111", "positions_angstrom": [[9.921, 3.738, 11.968], [3.743, 7.962, 6.407], [9.93, 7.569, 13.752], [6.683, 7.696, 8.302], [0.023, 6.703, 12.417], [1.336, 7.969, 9.65], [6.707, 9.954, 12.192], [2.711, 5.623, 9.464], [7.82, 4.75, 7.46], [2.595, 2.684, 7.737], [5.491, 1.182, 6.574], [0.533, 9.032, 15.54], [4.372, 6.935, 12.384], [6.013, 0.369, 13.312], [5.972, 9.977, 10.733], [7.615, 5.301, 8.979], [2.109, 6.927, 8.717], [10.08, 1.79, 8.573], [6.274, 6.788, 10.689], [6.416, 6.373, 9.187], [4.412, 10.348, 8.536], [3.906, 3.559, 8.056], [4.159, 0.345, 6.999], [8.21, 0.101, 12.008], [6.679, 8.388, 12.677], [9.396, 4.462, 7.297], [5.511, 2.974, 12.548], [4.285, 1.421, 10.738], [6.806, 7.455, 6.69], [1.114, 6.364, 7.585], [6.284, 1.548, 9.07], [2.072, 2.208, 9.173], [2.573, 7.153, 5.555], [4.028, 4.717, 9.177], [5.128, 5.672, 8.524], [0.21, 3.676, 10.51], [10.24, 8.208, 9.785], [6.64, 1.864, 7.505], [7.368, 5.939, 6.435], [1.641, 6.665, 12.447], [9.795, 0.074, 11.617], [9.983, 5.221, 12.655], [8.226, 9.884, 16.899], [9.496, 8.738, 6.762], [3.752, 9.564, 6.107], [1.523, 3.654, 7.063], [4.192, 2.81, 11.546], [0.544, 2.247, 9.795], [4.469, 4.08, 10.581], [0.493, 5.216, 5.367], [6.662, 5.686, 12.98], [6.892, 3.44, 7.227], [0.096, 2.839, 13.144], [9.544, 8.254, 8.324], [1.056, 6.641, 5.993], [9.85, 7.198, 11.017], [9.866, 9.638, 10.33], [0.226, 1.274, 11.052], [3.296, 7.754, 7.972], [2.926, 1.389, 6.846], [8.011, 1.134, 7.107], [8.426, 9.866, 15.292], [3.045, 6.849, 13.318], [10.473, 7.84, 5.81], [5.292, 7.533, 6.075], [9.605, 1.288, 7.079], [10.063, 10.273, 6.697], [5.229, 0.537, 9.772], [0.107, 3.94, 6.359], [7.954, 8.522, 6.22], [10.096, 2.412, 5.971], [5.985, 6.958, 12.258], [2.556, 5.949, 19.635], [2.632, 9.629, 19.117], [1.312, 4.105, 21.609], [8.031, 0.604, 22.991], [6.15, 2.318, 17.426], [4.03, 7.61, 21.415], [2.785, 0.606, 23.0], [5.446, 2.356, 21.89], [8.867, 5.706, 15.506], [1.176, 9.365, 17.742], [3.11, 1.381, 16.048], [9.282, 4.108, 21.405], [2.963, 2.417, 19.664], [9.281, 0.607, 21.408], [4.081, 2.36, 23.367], [5.05, 9.378, 19.796], [4.03, 0.61, 21.413], [0.198, 5.856, 21.89], [7.093, 0.416, 17.536], [0.115, 9.007, 19.544], [-0.101, 4.198, 17.842], [9.279, 7.608, 21.406], [1.311, 7.608, 21.61], [5.848, 1.717, 19.617], [9.329, 2.359, 23.365], [6.889, 9.357, 23.414], [6.888, 5.852, 23.42], [7.661, 0.689, 19.674], [5.445, 9.356, 21.892], [5.177, 2.072, 15.487], [7.022, 4.148, 16.667], [1.638, 2.357, 23.426], [9.01, 7.812, 19.218], [-0.198, 2.068, 17.76], [5.193, 3.934, 18.213], [1.639, 9.357, 23.425], [1.509, 1.184, 17.39], [2.783, 7.607, 23.002], [6.56, 0.606, 21.599], [4.031, 4.114, 21.415], [1.31, 0.607, 21.612], [2.874, 9.907, 16.298], [0.198, 2.356, 21.894], [9.296, 2.548, 16.062], [6.16, 5.729, 18.006], [5.159, 5.888, 19.782], [9.33, 9.353, 23.365], [8.034, 7.603, 22.992], [9.133, 4.264, 19.372], [6.887, 2.354, 23.414], [3.871, 0.635, 19.38], [3.851, 7.752, 19.172], [0.197, 9.356, 21.894], [1.215, 5.925, 18.111], [6.561, 4.106, 21.6], [5.019, 7.232, 17.638], [7.361, 3.134, 14.129], [2.714, 4.621, 17.386], [6.557, 7.604, 21.607], [2.783, 4.106, 23.001], [9.329, 5.854, 23.362], [8.034, 4.104, 22.99], [-0.129, 5.937, 19.761], [9.572, 0.087, 17.65], [4.08, 5.857, 23.377], [10.354, 2.453, 19.759], [1.637, 5.857, 23.421], [3.572, 4.226, 19.333], [1.047, 5.81, 15.825], [7.894, 5.89, 18.985], [4.082, 9.359, 23.371], [5.443, 5.854, 21.898], [2.851, 2.855, 12.376], [1.705, 2.334, 13.556], [2.476, 4.75, 15.601], [3.272, 5.633, 14.363], [2.88, 8.285, 13.974], [4.378, 1.33, 17.603], [8.029, 8.398, 17.469], [2.119, 9.543, 14.756], [7.0, 4.046, 12.589], [2.257, 7.639, 17.77], [2.215, 3.077, 15.149], [2.22, 0.74, 14.223], [9.748, 9.33, 14.304], [8.083, 2.596, 18.629], [-0.228, 7.351, 17.478], [10.17, 6.885, 15.647], [5.999, 1.945, 13.958], [8.368, 3.921, 15.467], [0.002, 10.098, 12.982], [7.842, 9.319, 19.876], [8.351, 3.499, 11.68]]}, "run_times": ["melt and quench of 2 cells with the learned potential PET-MAD, 64 runs (165 atoms): 2,324 to 6,083 s each on 4 vCPUs (AMD EPYC, Intel Xeon).", "r²SCAN relaxation, 128 runs (165 atoms): 109 to 715 s each on 16 vCPUs (AMD EPYC, Intel Xeon).", "HSE06 single point, 4 runs (165 atoms): 461 to 932 s each on 16 vCPUs (AMD EPYC, Intel Xeon)."]}